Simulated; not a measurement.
{"formula": "MgCdTeSe", "space_group": "R3m", "property": "point defect", "of": {"defect": "Cd vacancy"}, "method": {"name": "HSE06 supercell at one k-point, with the atoms held where r²SCAN+rVV10 left them after a search in PBEsol, and corrected for its size", "program": "VASP 6.6.1, with our DFT code for the band gap and the permittivities, and pydefect 0.10.1 for the correction", "known_error": "This sort of defect wasn't checked systematically, but donors' levels deeper than 0.1 eV were 0.3 eV from measured ones on average, and anion vacancies' 0.5 eV; it binds localised holes less deeply than our study in r²SCAN, by up to 2 eV in the widest gaps."}, "notes": ["Charges from +2 to −2 were calculated, in a supercell of 48 atoms whose images lie 11.7 Å apart. There, at one mean-value k-point, away from Γ, VASP relaxed 21 defect structures with PBEsol, and then, with r²SCAN+rVV10, the best at each charge that the defect held. A relaxation stops, often at its first step in the second functional, once it is predicted to gain under 4 meV more in the first or 8 meV in the second, and that gain is counted. One that runs out of steps may have up to 50 meV left. The size correction (after Kumagai and Oba) uses a static permittivity of 8.5.", "Only the nearest neighbours are listed, so longer bonds may be left out.", "The remaining notes are on the crystal's structure and ground state.", "The gap in r²SCAN+rVV10 is typically 20 to 30% too narrow, by our tests.", "With spin–orbit coupling a gap in r²SCAN+rVV10 is usually too narrow, so it needn't be nearer the real one than the gap without."], "caution": "Some of these results are doubtful; see the notes after them.", "structure": {"cell": {"a": 4.409, "c": 21.656}, "sites": [["Mg", "3a", 0, 0, 0], ["Cd", "3a", 0, 0, 0.4864], ["Te", "3a", 0, 0, 0.8709], ["Se", "3a", 0, 0, 0.364]], "relaxed_in": "r²SCAN+rVV10", "starting_structure": "a calculated one from the Alexandria database"}, "values": {"host_band_gap_eV": 1.83, "stable_charges": [2, -1, -2], "further_charges_may_be_stable": true, "transition_levels": [{"charges": "+2/-1", "above_valence_band_eV": 0.23, "below_conduction_band_eV": 1.6}, {"charges": "-1/-2", "above_valence_band_eV": 0.87, "below_conduction_band_eV": 0.96}]}, "ground_state": {"method": "r²SCAN+rVV10", "program": "our DFT code", "energy_above_hull_meV_per_atom": 72, "magnetic_order": "none"}, "notes_on_the_results": {"notes": ["VASP then ran HSE06 on six of the defect's structures and on the perfect cell, with the atoms held. Those are the states that were stable in r²SCAN or might become so, and the hybrid hasn't tested any other charge. The valence-band top is the perfect cell's highest level, moved by r²SCAN's step from its k-point to the true top, and the gap of 1.8 eV is HSE06's by our DFT code. These values leave out spin–orbit coupling, which narrows the ground state's gap by 0.26 eV.", "As the Fermi level rises through the gap, the defect's charge goes from +2 to −1, then −2. (+2/−1) lies 0.23 eV above the valence-band top and 1.60 eV below the conduction-band bottom. It takes more than one electron at once (negative U), and there the charge +1 lies 0.17 eV higher and 0 lies 0.02 eV higher. (−1/−2) lies 0.87 eV above the valence-band top and 0.96 eV below the conduction-band bottom.", "Counting from the valence-band top, the study from r²SCAN+rVV10's energies, in the same gap, has (0/−1) not settled; (−1/−2) at 1.07 eV. That study's energy at a charge of −1 isn't plain r²SCAN's, whose self-interaction tends to spread a carrier. The trapped hole's energy is taken from its orbital, as calculated in the same structure without that carrier.", "At a charge of −2, its nearest Se (at first 2.65 Å away) moves about 0.05 Å inwards, and its 3 nearest Te (at first 2.78 Å away) move about 0.35 Å inwards. At a charge of −1, with one unpaired electron and 44% of the atoms' spin on one Te, its nearest Se (at first 2.65 Å away) moves about 0.1 Å inwards, and its 3 nearest Te (at first 2.78 Å away) move about 0.4 Å inwards. At a charge of +2, one Te atom nearby moves 2.0 Å towards the site, and then has 2 Te at 2.79 Å and 1 Mg at 3.34 Å.", "With self-interaction taken out, the study in r²SCAN traps a hole 1.07 eV from the valence-band top, at a charge of −1. Methods can differ by half an eV or more on such a carrier, even on one structure.", "At a charge of 0 or above, the vacancy's holes can bond the anions around it in many ways. So further starting structures brought those anions together, or moved one towards the empty site. The most promising new structures, if any, were also relaxed in r²SCAN+rVV10, and count where it finds them clearly lower. A still lower one isn't ruled out. That near the valence-band top, and at so high a charge, (+2/−1) may not lie in the gap at all, given the error of the correction for the cell's size."]}, "run_times": {"this_property": ["Our DFT code, r²SCAN single point, 2 runs (4 atoms): 7 s (108 k-points) and 10 s (338 k-points) on 4 vCPUs (AMD EPYC).", "Our DFT code, r²SCAN single point with band energies, 2 runs (4 atoms, 108 k-points): 6 s (bands at 3 k-points) and 11 s (bands at 68 k-points) on 4 vCPUs (AMD EPYC).", "Our DFT code, HSE06 single point (4 atoms, 108 k-points): 18 s on 16 vCPUs (AMD EPYC).", "Our DFT code, r²SCAN single point with band energies (4 atoms, 196 k-points, bands at 4 k-points): 11 s on 4 vCPUs (Intel Xeon Platinum 8124M).", "Our DFT code, r²SCAN DFPT Γ-point phonons, permittivity and Born charges with their ground state (4 atoms, 108 k-points, 256-point k-mesh for the density and further k-points of its own for the field's response): 78 s on 4 vCPUs (Intel Xeon 6975P-C).", "pydefect, finite-size charge corrections, 28 runs: 2 to 4 s each on 4 vCPUs, summing to 69 s.", "Its runs, timed or not, include those on the perfect crystal, and the semilocal search for the defect's structures."]}}